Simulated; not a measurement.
{"title": "A matched pair for the selective deposition of HfO₂: Hf(NEtMe)₄, with no inhibitor, on O-covered W and on SiO₂", "precursor": "Hf(NEtMe)₄ [tetrakis(ethylmethylamido)hafnium]", "series": ["Selective deposition: Hf(NEtMe)₄ [tetrakis(ethylmethylamido)hafnium], with no inhibitor, on two surfaces. The first is each member in turn, and the second is amorphous SiO₂ with 4.1 OH per nm²", "Selective deposition: each precursor, with no inhibitor, on two surfaces. The first is W(110), with half a layer of O in threefold hollows (2×1), and the second is amorphous SiO₂ with 4.1 OH per nm²"], "method": "Plane-wave PAW DFT, on periodic slabs. Learned potentials quenched any glass and proposed the poses and paths, and r²SCAN+rVV10 refined the lowest, so it gives the structures, bond lengths and charges. The other functionals' energies are single points on those structures, with hybrids only where the slab has a gap. A lower pose or path may exist, and only a few sorts of first reaction were searched.", "known_errors": "Such calculations failed our test of whether they predict a measured selectivity. A kinetic rule, which we fixed beforehand, turned their energies into a call of growth on one surface, on the other, or with no selectivity. It was right for 22 of 50 published cases (44%), where always saying “no selectivity” is right for 25. Of the 25 selective cases it got 6 and had 3 backwards, and it called 9 of the other 25 selective. Where all the functionals agreed it was right for 19 of 38. On 24 further cases it got 11, as does that same guess. This tests the slabs, the energies and that rule together, and says nothing of any one energy's accuracy. The simpler comparisons of rates that are given here weren't tested themselves, and neither they nor the methods' agreement should be read as a forecast of whether or where a film grows. Each surface is one small, ideal patch, which is taken to stay as it is. A rate is that of the most reactive site that was found, however scarce, so a face with few such sites can seem as reactive as one with many. Steps, grain boundaries, dirt, later reactions, the precursor's decomposition in the gas and the growth of nuclei are left out, so a ratio of first steps' rates isn't a film's selectivity. This method's transition states missed our check against measurements: r²SCAN+rVV10 put 18 of 19, mostly of small molecules on silicon and metals, lower against the gas than experiments do, and was off by 0.38 eV on average (76% of their mean size, or 3.7 decades in a rate at 250 °C), and rev-vdW-DF2 by 0.30 eV (59%). A second check judged r²SCAN+rVV10's mean errors by pass marks that we fixed beforehand. Its measurements are mostly of small molecules, and its desorptions mostly of weakly bound ones, near 200 K. The 55 free-energy barriers to desorption from metals were 22% off, mostly too high, which passes, but is no better than guessing one value for all (rev-vdW-DF2 was 30% off, mostly too low, and misses). Without Au and Ag r²SCAN+rVV10's error is 32%, which would miss. The 31 on bare oxides and graphite were 18% off, which passes (rev-vdW-DF2 was 29% off, and misses). The 20 prefactors of desorption were 1.5 decades off, mostly too high, which only just passes, but is no better than guessing one value for all. The 16 free-energy barriers to a first reaction on metals were 26% off, mostly too low, which misses (rev-vdW-DF2 was 26% off, mostly too low, and misses). The 14 free-energy barriers to a layer's decomposition on metals were 51% off, mostly too high, which misses, and is no better than guessing one value for all (rev-vdW-DF2 was 50% off, and misses). The worst was four times too high, in a perfect layer that left its fragments no free site, and 3 more layers gave no value. The 10 chances that a precursor reacts at a collision were 4.2 decades off, too high in 8, which misses, and is no better than guessing one value for all (rev-vdW-DF2 was 4.0 decades off, too high in 8, and misses). About half of those references are our estimates from the dose that saturates a face, whereas the calculation is for its best site. The 12 chances that H₂ or CH₄ reacts at a collision with a metal were 1.6 decades off, too high in 12, which passes (rev-vdW-DF2 was 1.0 decades off, too high in 10, and passes). The 43 full layers' densities were 27% off, which misses. On metals the outcome was right for 42 of 43 molecules that react on heating, and 18 of 27 that leave whole, which misses. Another 5 of its slowest cases hadn't ended. No rate was checked for a precursor of Mo, Ru or Hf, on a native oxide, or for any precursor on a layer. The SiO₂ slab isn't in its lowest form. The values here count from the slab as it was prepared, unless they say otherwise.", "definitions": "Energies are electronic ones, in eV, with no zero-point term. A binding energy, a top and a reaction energy count from the surface and the molecule apart, and are negative where they lie lower. A reaction's top is its highest saddle, or what stands in for one, and its products may lie higher still. Its barrier is that top above the whole molecule's bound state, as it's given. No barrier was searched between that state and the gas or a path's start, so the desorption barrier is taken as the binding's size. A reaction's values are those of the site where its path was followed, and its product may lie lower at another. A table of the fastest reaction's rates takes each method's own fastest at each temperature. A star marks what is bound to the surface, and ·H a molecule or ligand that has taken up a hydrogen.", "rates": {"about": "Rates are by transition-state theory, from each named method's energies on r²SCAN+rVV10's structures, with a value for each temperature. The spread is the range of the methods' logarithms. rev-vdW-DF2 and optB88-vdW are close kin, so their agreement shows little. Gases are ideal, with their translation, rigid rotation, symmetry number and spin. Calculated vibrations are r²SCAN+rVV10's harmonic ones, of the whole molecule and of the surface's light atoms that it engages. A small imaginary one counts as real, and any under 50 cm⁻¹ is raised to that. Estimated vibrations come from a rule of ours, which turns a gas's rigid motions into soft vibrations and is fitted to calculated ones, so their prefactors are only typical ones. On 919 calculated states, most of them outside that fit, it misses the free energy's thermal part by 12% on average (about 13-fold in a rate at 280 °C), and by far more with bulky ligands, so it's shifted to match a like calculated state where there is one. Every site is taken to cover 0.2 nm², to match the calculated one, to ignore its neighbours and to trap each molecule that strikes it while it's empty. Desorption follows from that by detailed balance. “At once” marks a constant over kT/h, about 10¹³ s⁻¹, where this theory fails and no spread is given. A reaction's rate is how fast an unreacted site is converted for good, if that were its only reaction. A product can fall back until its by-product leaves, or until a further step uses it up, which is assumed to take a second. Only the time that a site spends unreacted is counted, so a rate can exceed that step's. A reaction with no barrier, whose product lies below the bound molecule, is taken straight from the gas, with no wait as that molecule, so its rate is an upper limit. An H atom that splits off an arriving molecule on a metal is assumed not to return. The rate includes the wait for a molecule, so it can't exceed the collisions, and methods that all reach that limit may still differ on the barrier. Tunnelling, other conformers and a weakly bound molecule's free gliding are left out, so the spread isn't the whole error. These are single steps on an ideal face, and not rates of growth.", "celsius": [150, 250, 350], "pressures_Pa": {"precursor": 10}}, "surfaces": {"O-covered W": {"is": "W(110), with half a layer of O in threefold hollows (2×1)", "work_function_eV": {"r²SCAN+rVV10": 5.13}}, "SiO₂": {"is": "amorphous SiO₂ with 4.1 OH per nm²", "note": "This is one patch of 1.5 nm² of one glass, whose sites differ from each other and from other patches'. It has strained small rings, and hollows about 5 Å deep.", "slab's_band_edges_from_the_vacuum_eV": {"r²SCAN+rVV10": {"highest_filled": -8.15, "lowest_empty": -1.93}, "HSE06-D3(BJ)": {"highest_filled": -9.09, "lowest_empty": -1.75}}}}, "precursor_on_the_clean_surfaces": {"O-covered W": {"cell": "1.13 nm², 72 atoms before the gas, 3×3 k-points and 540 eV", "doubts": ["Some of these results are doubtful; see the notes after them."], "whole_molecule": {"held_by": "2 bonds between its Hf and the face's O, 2 bonds between its N and the face's W and 2 bonds between its Hf and the face's W", "shortest_distances_Å": {"its Hf to the face's O": 2.25, "its N to the face's W": 2.29, "its Hf to the face's W": 3.24}, "its_most_stretched_bond": "Hf–N, by 13%", "bader_charge_of_the_bound_molecule_e": 0.3, "binding_energy_eV": {"r²SCAN+rVV10": -2.73, "rev-vdW-DF2": -2.17, "optB88-vdW": -2.48, "spread": "0.56 eV (21%)"}, "vibrations": "calculated", "desorption": {"log10_prefactor_per_second_at_250_C": 24.1, "log10_rate_constant_per_second": {"r²SCAN+rVV10": [-6.6, -0.7, 3.3], "rev-vdW-DF2": [0.0, 4.6, 7.8], "optB88-vdW": [-3.7, 1.6, 5.2], "spread": [6.6, 5.3, 4.5]}}}, "fastest_reaction_by_r²SCAN+rVV10_at_250_C": {"equation": "Hf(NEtMe)₄ → C₁₂H₃₁HfN₄* + H*, by C–H scission, on the face's metal atoms", "doubts": ["Some of these results are doubtful; see the notes after them."], "sort": "scission of one of its C–H bonds on the face's metal atoms", "lengths_at_its_top_Å": {"C–H, parting": 1.47}, "bader_charge_of_the_gas's_atoms_at_its_end_e": 0.41, "barrier_eV": {"r²SCAN+rVV10": 0.48, "rev-vdW-DF2": 0.4, "optB88-vdW": 0.42, "spread": "0.08 eV (17%)"}, "top_eV": {"r²SCAN+rVV10": -2.25, "rev-vdW-DF2": -1.77, "optB88-vdW": -2.06, "spread": "0.48 eV (21%)"}, "reaction_energy_eV": {"r²SCAN+rVV10": -2.96, "rev-vdW-DF2": -2.44, "optB88-vdW": -2.82, "spread": "0.52 eV (18%)"}, "vibrations": "calculated and estimated", "log10_prefactor_per_second_at_250_C": 12.8, "notes_on_the_results": {"doubts": ["On its path the molecule comes near its periodic image, so the values include that contact.", "Its reaction energy is that of a lower form of the product, to which no way was calculated."]}}, "log10_rate_of_the_fastest_reaction_per_site_per_second": {"r²SCAN+rVV10": [4.1, 4.1, 4.0], "rev-vdW-DF2": [4.1, 4.1, 4.0], "optB88-vdW": [4.1, 4.1, 4.0], "spread": [0.0, 0.0, 0.0]}, "other_reactions": [{"equation": "Hf(NEtMe)₄ → Hf(NEtMe)₃* + NEtMe*", "doubts": ["Some of these results are doubtful; see the notes after them."], "r²SCAN+rVV10": {"top_eV": -2.61, "reaction_energy_eV": -3.35}, "notes_on_the_results": {"doubts": ["On its path the molecule comes near its periodic image, so the values include that contact."]}}], "notes_on_the_results": {"doubts": ["The bound molecule comes within 2.6 Å of its periodic image, so its energy includes that contact."]}}, "SiO₂": {"cell": "1.45 nm², 101 atoms before the gas, 1×1 k-points and 540 eV", "whole_molecule": {"held_by": "1 bond between its N and the face's Si, 1 bond between its Hf and the face's O and 1 hydrogen bond between its N and the face's H", "shortest_distances_Å": {"its N to the face's Si": 1.88, "its Hf to the face's O": 2.26, "its N to the face's H": 1.71}, "its_most_stretched_bond": "Hf–N, by 10%", "bader_charge_of_the_bound_molecule_e": 0.15, "binding_energy_eV": {"r²SCAN+rVV10": -1.71, "rev-vdW-DF2": -1.52, "optB88-vdW": -1.96, "HSE06-D3(BJ)": -1.72, "ωB97M-V": -1.78, "spread": "0.44 eV (26%)"}, "vibrations": "calculated", "desorption": {"log10_prefactor_per_second_at_250_C": 22.7, "log10_rate_constant_per_second": {"r²SCAN+rVV10": [4.2, 7.7, 10.1], "rev-vdW-DF2": [6.4, 9.5, 11.6], "optB88-vdW": [1.2, 5.3, 8.1], "HSE06-D3(BJ)": [4.0, 7.6, 10.0], "ωB97M-V": [3.2, 7.0, 9.5], "spread": [5.2, 4.2, 3.5]}}}, "fastest_reaction_by_r²SCAN+rVV10_at_250_C": {"equation": "O–H* + Hf(NEtMe)₄ → O–Hf(NEtMe)₃* + HNEtMe, with further changes of bonds", "doubts": ["Some of these results are doubtful; see the notes after them."], "sort": "exchange of its NEtMe with the face's O–H", "reaction_energy_with_the_by_product_in_the_gas_eV": {"r²SCAN+rVV10": -2.05, "rev-vdW-DF2": -2.0, "optB88-vdW": -2.23, "HSE06-D3(BJ)": -2.17, "ωB97M-V": -2.01, "spread": "0.23 eV (11%)"}, "desorption_barrier_of_the_by_product_eV": {"r²SCAN+rVV10": 1.4, "rev-vdW-DF2": 1.27, "optB88-vdW": 1.49, "HSE06-D3(BJ)": 1.35, "ωB97M-V": 1.51, "spread": "0.24 eV (17%)"}, "vibrations": "calculated", "notes_on_the_results": {"doubts": ["No barrier was found on the path to its product, so its rate is an upper limit.", "Bonds other than its own changed too, and the energies include that."]}}, "log10_rate_of_the_fastest_reaction_per_site_per_second": {"r²SCAN+rVV10": [4.1, 4.1, 4.0], "rev-vdW-DF2": [4.1, 4.1, 4.0], "optB88-vdW": [4.1, 4.1, 4.0], "HSE06-D3(BJ)": [4.1, 4.1, 4.0], "ωB97M-V": [4.1, 4.1, 4.0], "spread": [0.0, 0.0, 0.0]}}}, "comparison": {"about": "These are calculated steps on ideal slabs, and no forecast of whether or where a film grows, even where the methods agree. A rule that we built on such steps called 22 of 50 published cases of selective deposition rightly (44%), where always saying “no selectivity” gets 25. What follows comes from the same states as the rates above. The precursor's uptake is how often an empty site gains it for at least a second. Where the bound molecule stays that long, every collision is assumed to count, less any that a calculated saddle before that state turns back. Otherwise it's the collisions times the chance of its likeliest reaction that leaves its central atom there. It has a range where a product can fall back or carry that atom off, or where the whole molecule, if it ignored its neighbours, would fill most sites but leaves within a second, as the further step that uses that state up takes a second or no time. Where r²SCAN+rVV10 has a by-product leave within that second, its calculated exit is the further step, and gives no range.", "log10_of_the_precursor's_uptake_on_O-covered W_over_that_on_SiO₂": {"r²SCAN+rVV10": [0.0, 0.0, 0.0], "rev-vdW-DF2": [0.0, 0.0, 0.0], "optB88-vdW": [0.0, 0.0, 0.0], "spread": [0.0, 0.0, 0.0]}, "at_250_C": "By r²SCAN+rVV10, on O-covered W the precursor binds by 2.7 eV and stays, and is assumed to be taken up at every collision, which is an upper limit, as any barrier on its way in is left out. On SiO₂ the precursor is taken up by reacting (O–H* + Hf(NEtMe)₄ → O–Hf(NEtMe)₃* + HNEtMe, with further changes of bonds), at about 10^4 s⁻¹. On SiO₂ DFT didn't search for a barrier on the way to that path's start, so the rate may be too high. Its calculated uptake is within tenfold on the two by all 3 methods. It's over 1 s⁻¹ on both by all 3 methods."}, "run_times": {"about": "Measured hours of all the calculations that this pair draws on, most of which other records share. A card is a GPU.", "programs": ["dft", "dft", "PET-MAD-S 1.6.0", "dft-python", "simple-dftd3 1.7"], "r²SCAN+rVV10": {"core_hours": 746.31}, "rev-vdW-DF2": {"core_hours": 39.35}, "optB88-vdW": {"core_hours": 24.3}, "HSE06-D3(BJ)": {"core_hours": 1.03, "card_hours": 0.02}, "ωB97M-V": {"core_hours": 5.09, "card_hours": 0.04}, "searches, and other runs": {"core_hours": 168.95, "card_hours": 0.05}}}